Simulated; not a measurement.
{"formula": "La2FeNiGe4", "space_group": "Amm2", "property": "altermagnetism and spin splitting", "method": {"name": "r²SCAN", "program": "dft", "known_error": "Its classing of a given order agreed with a second analysis for all 137 antiferromagnets in our tests, so it is as sure as the calculated order and structure."}, "notes": ["In the calculated order, spins are opposed in all of the Fe–Fe pairs at 4.26 Å and in none at 4.41 Å. The real crystal's pattern can be another.", "The remaining notes are on the crystal's structure and ground state.", "r²SCAN puts the magnetic metals Cr, Fe and Co too low in energy beside many of their compounds, so one that has been made can seem unstable, most of all where that element is among its competing phases.", "r²SCAN can give a metal moments that are too large, or that the real one lacks, and can choose the wrong order."], "values": {"is_altermagnet": false, "largest_spin_moment_within_a_sphere_μB": 2.42}, "structure": {"cell": {"a": 4.264, "b": 4.407, "c": 16.881}, "sites": [["La", "2a", 0, 0, 0], ["La", "2b", 0.5, 0, 0.2143], ["Fe", "2a", 0, 0, 0.7911], ["Ni", "2b", 0.5, 0, 0.4234], ["Ge", "2a", 0, 0, 0.3585], ["Ge", "2a", 0, 0, 0.6498], ["Ge", "2b", 0.5, 0, 0.5622], ["Ge", "2b", 0.5, 0, 0.8597]], "relaxed_in": "r²SCAN", "starting_structure": "a calculated one from the Open Quantum Materials Database"}, "ground_state": {"method": "r²SCAN", "program": "dft", "energy_above_hull_meV_per_atom": 34, "magnetic_order": "antiferromagnetic"}, "notes_on_the_results": {"notes": ["It isn't an altermagnet, since a translation takes one spin's atoms to the other's, which makes the two spins' bands the same at every k-point. None of the orders that were searched is one."]}}